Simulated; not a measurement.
{"formula": "CaCeN2", "space_group": "R-3m", "property": "relaxed structure and formation energy", "method": {"name": "r²SCAN", "program": "dft", "known_error": "On compounds other than oxides and halides in our tests, it missed measured formation enthalpies by 0.06 eV per atom and volumes by 1.6% on average. Its competing phases and elements may have used any of our builds. Put on one zero, their energies agreed within 0.13 meV per atom in nine of ten, but about one magnetic run in fifty ended in another state."}, "notes": ["A learned potential took the relaxation's first steps, and DFT finished it. No distortion of lower symmetry was looked for, except any that an order of spins or orbitals brings, so the crystal may be unstable against one.", "The hull is built from a list of measured and predicted phases of these elements, in the same method. Most of those were relaxed by a learned potential and then loosely by DFT, which in a few left the potential's cell as it was.", "The formation energy is relative to fcc Ca, fcc Ce and N₂ molecules.", "The gap in r²SCAN is typically 20 to 30% too narrow, by our tests."], "values": {"formation_energy_eV_per_atom": -1.522, "energy_above_hull_meV_per_atom": 0, "cohesive_energy_eV_per_atom": 5.43, "band_gap_eV": 1.57, "gap_is_direct": false, "least_direct_gap_eV": 1.79, "density_g_per_cm3": 5.51, "volume_Å3_per_atom": 15.69, "magnetic_order": "none", "dimensions_of_bonding": 3, "is_polar": false, "nearest_neighbours_Å": {"Ce–N": 2.42, "Ca–N": 2.6}, "neighbours": {"Ca": "6 N at 2.60 Å [CaN₆ octahedron, angles 87 to 93°]", "Ce": "6 N at 2.42 Å, 6 Ca at 3.51 Å and 6 Ce at 3.57 Å [CeN₆ octahedron, angles 85 to 95°]", "N": "3 Ce at 2.42 Å and 3 Ca at 2.60 Å"}, "shortest_distances_of_other_pairs_Å": {"Ca–Ca": 3.57}, "lowest_mixture_of_other_formulas": [{"formula": "CaCe2N3", "space_group": "P6_3/mmc", "share_of_atoms": 0.667, "formation_energy_eV_per_atom": -1.544, "structure_is_from": "Alexandria"}, {"formula": "Ca4CeN4", "space_group": "C2/m", "share_of_atoms": 0.25, "formation_energy_eV_per_atom": -1.166, "structure_is_from": "Alexandria"}, {"formula": "CaN2", "space_group": "I4/mmm", "share_of_atoms": 0.083, "formation_energy_eV_per_atom": -0.648, "structure_is_from": "the Materials Project"}], "energy_above_that_mixture_meV_per_atom": -147}, "structure": {"cell": {"a": 3.567, "c": 17.087}, "sites": [["Ca", "3a", 0, 0, 0], ["Ce", "3b", 0, 0, 0.5], ["N", "6c", 0, 0, 0.2406]], "relaxed_in": "r²SCAN", "before_relaxation": {"source": "a calculated one from the Alexandria database", "space_group": "R-3m", "cell": {"a": 3.582, "c": 17.155}, "sites": [["Ca", "3a", 0, 0, 0], ["Ce", "3b", 0, 0, 0.5], ["N", "6c", 0, 0, 0.2402]]}}, "notes_on_the_results": {"notes": ["Through its 6 N, Ca shares edges with 6 Ca and 6 Ce, and corners with 6 Ce. Through its 6 N, Ce shares edges with 6 Ca and 6 Ce, and corners with 6 Ca.", "Learned potentials relaxed some other structures of this formula and put them higher, and DFT didn't calculate them, so one may still be lower. The nearest are in space groups P6_3/mmc and P4/mmm, and are estimated to lie about 45 and 95 meV per atom higher.", "The relaxed crystal is itself among the listed phases, one built by analogy with a form of SrCeN₂.", "No moments survive from a start with parallel spins.", "The band gap is indirect, from the zone-boundary point k = (0, 0.5, 1) to the zone-boundary point k = (0, 0, 1.5). The least direct gap lies at a point near k = (0, 0.4, 1.43). Here k is in the reciprocal axes of the conventional cell."]}, "run_times": {"relaxation_and_ground_state": ["The learned potential PET-MAD, first guess at the structure, which DFT may not use (4 atoms): 11 s on 4 vCPUs (Intel Xeon).", "r²SCAN single point, 2 runs (4 atoms): 4 s (784 k-points) and 5 s (196 k-points, spin-polarised) on 4 vCPUs (AMD EPYC).", "r²SCAN relaxation (4 atoms, 196 k-points, 5 steps): 7 s on 4 vCPUs (AMD EPYC).", "r²SCAN single point with band energies, 2 runs (4 atoms, 196 k-points): 3 s (bands at 19 k-points) and 5 s (bands at 98 k-points) on 4 vCPUs (AMD EPYC).", "Together these used 2.3 vCPU-minutes."]}}